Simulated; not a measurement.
{"formula": "Cs2AgPdO4", "space_group": "Amm2", "property": "Bader charges", "method": {"name": "r²SCAN, with Bader's analysis of the density", "program": "our DFT code", "known_error": "In our tests on over 100 crystals, our DFT code's and VASP's mean charges of an element differed by 0.01 e in the median, and by about 0.3 e at most, in perchlorates, where our DFT code's match a calculation with all the electrons."}, "notes": ["Sites are numbered by element in the order of the structure's list, and are given only where an element's atoms differ by 0.05 e or more.", "A range is over the atoms of one site, which the magnetic order or its distortion makes unlike.", "A Bader charge is not an oxidation state: in a salt it's usually smaller, and in an alloy it also counts how the atoms share the space.", "Our own script averages the atoms' charges, and gives any maximum of the density on a bond between two like atoms of a non-metal or metalloid to those atoms.", "The remaining notes are on the crystal's structure and ground state.", "r²SCAN can choose the wrong magnetic order, or give one to a crystal that really has none."], "caution": "The crystal's structure or ground state is in some doubt; see the notes after the results.", "values": {"mean_charges_e": {"Cs": 0.87, "Ag": 1.1, "Pd": 1.01, "O": -0.96}, "charges_of_unlike_sites_e": {"O1": {"from": -0.99, "to": -0.93}, "O2": {"from": -1.0, "to": -0.93}}, "mean_basin_volumes_Å3": {"Cs": 36.9, "Ag": 19.2, "Pd": 20.9, "O": 16.3}}, "structure": {"cell": {"a": 5.941, "b": 5.15, "c": 12.626}, "sites": [["Cs", "2a", 0, 0, 0], ["Cs", "2b", 0.5, 0, 0.3851], ["Ag", "2a", 0, 0, 0.6948], ["Pd", "2b", 0.5, 0, 0.6903], ["O", "4c", 0.2465, 0, 0.5881], ["O", "4c", 0.2556, 0, 0.7971]], "relaxed_in": "r²SCAN", "starting_structure": "a calculated one from the Open Quantum Materials Database"}, "ground_state": {"method": "r²SCAN", "program": "our DFT code", "energy_above_hull_meV_per_atom": 42, "magnetic_order": "ferromagnetic", "kind_of_order_is_decided_in_this_method": false}, "notes_on_the_results": {"notes": ["The basins leave out 7% of the cell, where the density is under 0.001 electrons per bohr³.", "The remaining notes are on the crystal's structure and ground state.", "The magnetic order is undecided, since the lowest states are too close to rank with confidence.", "The gap depends on the order: in r²SCAN and on the same k-points, another state, with opposed spins and no net moment, has a gap that is 0.09 eV wider.", "A distortion to a lower symmetry shifts atoms by up to 0.07 Å, which is averaged out in the structure that is given.", "Without a U, the gap in r²SCAN of a compound with moments on an open d shell can be several times too narrow."]}, "run_times": {"this_property": ["Our DFT code, r²SCAN single point with Bader charges (32 atoms, 54 k-points, spin-polarised): 1.7 min on 16 vCPUs (AMD EPYC)."]}}